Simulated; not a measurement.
{"step": "Rh(cyclo[CH2CH2CHCHCH2CHCHCH])(acac)* → Rh(acac)* + cyclo[CH2CH2CHCHCH2CHCHCH]*", "abbreviations": {"acac": "acetylacetonate, C5H7O2"}, "face": "Rh(111)", "about": "Part of a network of reactions for the thermal atomic layer deposition of Rh on itself. The slab was cut from the crystal at rev-vdW-DF2's lattice (a = 3.811 Å), and is 6.6 Å thick, with its lowest 50% of atoms held. In rev-vdW-DF2's tests of this slab with Cl, CO and an adatom, a finer k-mesh than the energies' moved an energy of adsorption by up to 0.01 eV (0.6%), a wider cell (where the site was the same) by 0.04 eV (2.1%), and more held layers by 0.06 eV (3.0%), where the percentages are of those energies' mean size. The clean slab has no moment in rev-vdW-DF2, but r²SCAN+rVV10 has a magnetic state that is 3 meV an atom lower, which isn't used.", "method": "Plane-wave PAW DFT in our DFT code. rev-vdW-DF2 made the structures and vibrations, from starts that learned potentials proposed, and r²SCAN+rVV10, optB88-vdW and RPBE are single points on those structures. optB88-vdW is close kin to rev-vdW-DF2, so their agreement shows little, and RPBE has no dispersion, so it binds large fragments too weakly. A star marks what is adsorbed. Each fragment is alone in its cell on a clean face, where a film that grows is crowded and rough. Energies are electronic, with no zero-point energy unless they say so. The slab is Rh100, with its lowest 50 atoms held, in a cell of 1.57 nm² by 25 Å, with a dipole correction. Its k-mesh is 2×2 shifted for structures and 3×3 for energies, which are extrapolated from a Gaussian smearing of 0.2 eV. Each energy had a search for lower electronic states. rev-vdW-DF2's also tested for a magnet, and the other methods have spin only where it found one. Wavenumbers are with the slab held still, so by the reduced mass the stretch of a bond to one of its atoms is too low, by up to about half where that atom is much the lighter. Reactants and products are each at their lowest found, and apart, from runs that aren't among those timed here. Atoms count as bonded within 1.22 times the sum of their covalent radii plus 0.1 Å, and hollows of different stacking aren't told apart.", "search": "The learned potential PET-MAD began 32 scans, and refined the lowest, which it also tried at 24 other places. Another learned potential climbed from 32 copies of the lowest tops. DFT tried 2 of the lowest paths, and a lower one may exist. Moves between sites and conformers are taken to be faster than the step. One calculator jumped between all these structures, which is the likely cause of any warning on its trajectory's energy.", "known_errors": ["Against 15 barriers of small molecules on Ru, Rh, Ir and NiAl, derived from measurements (three are those of functionals that match molecular beams, one of them RPBE), the mean absolute error was 0.41 eV (46% of the mean size) in rev-vdW-DF2, 0.50 (55%) in r²SCAN+rVV10, 0.35 (39%) in optB88-vdW and 0.16 (18%) in RPBE. On average rev-vdW-DF2 put the 7 from the gas 0.56 eV (77%) too low, the 5 splittings on the surface 0.29 eV (31%) too low and the 3 recombinations 0.28 eV (22%) too high. In rev-vdW-DF2, 29 differences between them of over 0.2 eV (0.87 on average) were 58% off, and 86% had the right sign. So rev-vdW-DF2 missed our pass mark (0.2 eV and 25%, with differences under 50% off and 85% right in sign). RPBE met it. Trends between faces are barely tested. No measured case had a halogen, a precursor or a large ligand, or was on Mo or a silicide.", "In all 26 whole reactions that were checked against tabulated enthalpies (of metal halides, carbonyls and RuO₄), all four methods put the way from the gaseous precursor to the film too far uphill, by a mean 1.6 to 1.9 eV a molecule (47% to 57% of the mean size). Their spread doesn't show this error, and how it's shared among the steps is unknown.", "A random 162 steps were searched again on PET-MAD alone, about three times as hard and from another seed. In rev-vdW-DF2 its top was over 0.1 eV lower (about 14% of a typical barrier) in 24, and that much higher in 11. Only 10 of the lower ones were converged saddles that lead to the products, and those were at most 0.5 eV lower.", "As a test of the program alone, VASP made r²SCAN+rVV10 single points on the same structures for 1099 steps of smaller fragments without spin. Its barriers differed from our DFT code's by a mean 0.004 eV (0.6% of their mean size), and by at most 0.03."], "outcome": "On the lowest proposed path DFT couldn't converge this step's saddle, so the barrier is only an estimate, which may be too high or too low. The top is no stationary point: DFT relaxed it with its reacting coordinates held where PET-MAD's path was highest, and with springs on any other bond within the adsorbate that was about to part. Its distances from the slab were held too, as a first relaxation slid away from that point or was otherwise unsound. ", "reaction_energy_eV": {"rev-vdW-DF2": 0.45, "r²SCAN+rVV10": 0.54, "optB88-vdW": 0.41, "RPBE": 0.11, "range": "0.43 eV, 114% of their mean size (0.13 eV without RPBE)", "signs": "agree"}, "in_rev-vdW-DF2": {"apart": {"Rh(cyclo[CH2CH2CHCHCH2CHCHCH])(acac)*": "Rh to 3 Rh; C to 1 Rh (×5); O to 1 Rh (×2)", "Rh(acac)*": "Rh to 3 Rh; C to 1 Rh", "cyclo[CH2CH2CHCHCH2CHCHCH]*": "C to 2 Rh; C to 1 Rh (×4)"}, "at_the_top": {"bonds_to_the_slab_Å": {"Rh1–Rh(s)": [2.48, 2.69, 2.73], "C8–Rh(s)": [2.19], "C18–Rh(s)": [2.11], "C23–Rh(s)": [2.19], "H24–Rh(s)": [1.96]}, "own_bonds_Å": {"C2–C6": 1.5, "Rh1–O7": 2.18, "C6–O7": 1.26, "C6–C8": 1.45, "C8–C10": 1.45, "C10–C11": 1.5, "Rh1–O15": 2.14, "C10–O15": 1.27, "Rh1–C16": 2.21, "C16–C18": 1.5, "C18–C20": 1.53, "C20–C23": 1.5, "C23–H24": 1.15, "C23–C25": 1.38, "C25–C27": 1.5, "C27–C30": 1.54, "Rh1–C33": 2.1, "C16–C33": 1.45, "C30–C33": 1.52}, "bader_charge_e": -0.05, "bader_charges_e": {"Rh1": 0.49, "C2": -0.01, "C6": 0.81, "O7": -1.1, "C8": -0.11, "C10": 0.79, "C11": -0.01, "O15": -1.07, "C16": -0.1, "C18": -0.07, "C20": 0.05, "C23": -0.13, "C25": -0.06, "C27": 0.04, "C30": 0.06, "C33": -0.08}, "work_function_eV": {"clean": 5.42, "with_it": 4.09}, "d_band_centre_of_the_bonded_atoms_when_clean_eV": -1.77, "largest_move_of_a_slab_atom_Å": 0.18, "wavenumbers_cm-1": "16 30 38 59 62 86 99 106 125 144 148 152 156 162 176 190 212 237 239 254 281 299 334 358 388 404 405 442 472 538 542 567 579 631 644 665 694 749 791 818 819 840 849 866 900 905 917 938 964 971 976 979 991 997 1003 1026 1080 1110 1137 1156 1175 1196 1198 1211 1240 1283 1307 1323 1328 1331 1335 1349 1363 1365 1390 1398 1401 1406 1410 1414 1445 1456 1489 1512 2386 2859 2864 2870 2881 2891 2903 2907 2921 2926 2955 2967 2970 2972 3010 3013 3018 3020"}}, "notes": ["Whatever has over nine atoms other than H is in a wider cell than the rest. Each energy is taken against its own cell's clean slab."], "run_times": ["a search for a fragment's poses with the learned potential PET-MAD (134 atoms): 1,201 s on 16 vCPUs (AMD EPYC).", "a search for a step's saddles with the learned potential PET-MAD (134 atoms): 5,187 s on 16 vCPUs (AMD EPYC).", "rev-vdW-DF2 search for a saddle and its ends in our DFT code, with the learned potential PET-MAD choosing the steps (134 atoms): 4,200 s on 16 vCPUs (AMD EPYC).", "rev-vdW-DF2 relaxation of a slab in our DFT code (100 atoms): 59 s on 16 vCPUs (AMD EPYC).", "rev-vdW-DF2 single point on a slab in our DFT code, with a search for lower electronic states, 3 runs (100 to 134 atoms): 37 to 1,564 s each on 16 vCPUs (AMD EPYC).", "r²SCAN+rVV10 single point on a slab in our DFT code, with a search for lower electronic states, 2 runs (100 to 134 atoms): 352 to 550 s each on 16 vCPUs (AMD EPYC, Intel Xeon).", "optB88-vdW single point on a slab in our DFT code, with a search for lower electronic states, 2 runs (100 to 134 atoms): 75 to 211 s each on 16 vCPUs (AMD EPYC, Intel Xeon).", "RPBE single point on a slab in our DFT code, with a search for lower electronic states, 2 runs (100 to 134 atoms): 57 to 111 s each on 16 vCPUs (AMD EPYC).", "searches for saddles and their ends with a learned potential, and not DFT (134 atoms): 45 s on one shared H100.", "rev-vdW-DF2 relaxation of a held top in our DFT code, with the learned potential PET-MAD choosing the steps (134 atoms): 391 s on 16 vCPUs (Intel Xeon).", "rev-vdW-DF2 force constants of an adsorbate by finite differences in our DFT code, 6 runs (134 atoms): 1,658 to 2,160 s each on 16 vCPUs (AMD EPYC)."]}